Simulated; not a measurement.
{"formula": "Ca3Si4", "space_group": "Immm", "property": "Bader charges", "method": {"name": "r²SCAN, with Bader's analysis of the density", "program": "our DFT code", "known_error": "In our tests on over 100 crystals, our DFT code's and VASP's mean charges of an element differed by 0.01 e in the median, and by about 0.3 e at most, in perchlorates, where our DFT code's match a calculation with all the electrons."}, "notes": ["Sites are numbered by element in the order of the structure's list, and are given only where an element's atoms differ by 0.05 e or more.", "A Bader charge is not an oxidation state: in a salt it's usually smaller, and in an alloy it also counts how the atoms share the space.", "Our own script averages the atoms' charges, and gives any maximum of the density on a bond between two like atoms of a non-metal or metalloid to those atoms.", "Electrons between the atoms, as in an electride, count as an atom's unless the density has a maximum there."], "caution": "The crystal's structure or ground state is in some doubt; see the notes after the results.", "structure": {"cell": {"a": 3.89, "b": 4.502, "c": 17.836}, "sites": [["Ca", "2a", 0, 0, 0], ["Ca", "4j", 0.5, 0, 0.1839], ["Si", "4i", 0, 0, 0.4334], ["Si", "4j", 0.5, 0, 0.3569]], "relaxed_in": "r²SCAN", "starting_structure": "a guess, made by putting other elements into a known structure and scaling its cell"}, "values": {"mean_charges_e": {"Ca": 1.33, "Si": -1.0}, "charges_of_unlike_sites_e": {"Ca1": 1.37, "Ca2": 1.31, "Si1": -0.91, "Si2": -1.09}, "mean_basin_volumes_Å3": {"Ca": 14.7, "Si": 28.0}}, "ground_state": {"method": "r²SCAN", "program": "our DFT code", "energy_above_hull_meV_per_atom": 26, "magnetic_order": "none"}, "notes_on_the_results": {"notes": ["The remaining notes are on the crystal's structure and ground state.", "The crystal lies 26 meV per atom above another structure of this formula, one from the Materials Project in space group P6_3/m."]}, "run_times": {"this_property": ["Our DFT code, r²SCAN single point with Bader charges (7 atoms, 640 k-points): 14 s on 4 vCPUs (AMD EPYC)."]}}